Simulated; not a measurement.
{"material": "amorphous SiO₂/largely crystalline HfO₂ with an oxide layer of 75% P and 25% Nd", "family": "dipole layers between amorphous silica and largely crystalline hafnia", "design": {"dopant": "P", "codopant": "Nd", "share": 25}, "added_cations_1e14_per_cm2": {"Nd": 1.81, "P": 5.44}, "method": "Learned potentials made this structure. NEP89 quenched the two films, and PET-MAD relaxed them, and then, with every mass set to 25 u, melted the middle of the stack at 5000 K, held it at 3200 K for 4.5 ps, cooled it to 1400 K in 9 ps and then to 100 K, and relaxed it. r²SCAN in our DFT code at 500 eV (PAW, Γ point, dipole correction) then relaxed it for up to 12 steps, towards 0.12 eV/Å. Atoms tagged 0 stayed where the potentials put them, and those tagged 2 moved as one body. The undoped stacks' and crystalline oxides' values were calculated beforehand in our DFT code, with the same PAW files. A threshold shift is the vacuum step of a blank, which is the same stack with a layer of HfO₂, less this stack's. The learned potential is poor for open 4f shells, so it melted La in place of Nd, and only the DFT relaxation tells the two apart. There Nd is trivalent, with its 4f electrons held in the core, so their levels are left out of the gap. In trials with P alone, no chain of bonds joined the silica to the hafnia in 3 of 16 cells. The shift of such a cell is that of two separate faces with the oxide between them, and not of a bonded gate stack.", "check_against_measurements": "This method missed its check: for six elements, differences between mean shifts were 0.32 V off, where 0.25 was allowed and predicting no change gives 0.44. That supports a large change's direction, and not its size. The other quantities are unchecked. No measured shift was compared for Nd. No measured shift was compared for P.", "limits": "There is no silicon channel, gate metal or fixed charge, and the layer was put at the interface by hand. The potentials have no explicit long-range electrostatics. PET-MAD's energies favour large dipoles more than r²SCAN's do, so it probably exaggerates differences between layers. The slab's free faces can set its gap. The melt's height is fixed by an assumed volume for each oxide, which the added thickness mostly repeats.", "note": "This is one small glass. Its step scatters from glass to glass by 0.6 to 1.2 V, depending on the layer, so only the mean of many is a prediction. A state's shares are as our DFT code divides it among the atoms, and another division would give other shares.", "caution": "Some of these results are doubtful; see the notes after them.", "zero_of_the_shifts": "The blank only adds HfO₂ to HfO₂, which should shift nothing, yet its vacuum step lies 0.26 ± 0.05 V from that of the stack with no layer, for an unknown cause. So the zero of these shifts is unsure by about that much, and those from the blank were mostly more negative than the measured ones.", "threshold_shift_of_all_cells_V": {"mean": -0.706, "standard_error": 0.099, "cells": 126, "mean_from_the_stack_with_no_layer": -0.432}, "r2SCAN": {"vacuum_step_hafnia_less_silica_eV": -2.118, "slab_gap_eV": 2.915, "highest_filled_state_shares": {"O": 0.95, "Si": 0.03, "Hf": 0.0, "P": 0.0, "Nd": 0.02}, "lowest_empty_state_shares": {"O": 0.46, "Si": 0.0, "Hf": 0.53, "P": 0.0, "Nd": 0.0}, "threshold_shift_V": 0.263, "largest_force_left_eV_per_angstrom": 0.287, "dopants": {"Nd": {"effective_coordination_number": 4.87, "oxygen_bond_angstrom": 2.358, "share_of_its_oxygens_on_Si": 0.2, "share_of_its_oxygens_on_Hf": 0.3}, "P": {"effective_coordination_number": 3.91, "oxygen_bond_angstrom": 1.537, "share_of_its_oxygens_on_Si": 0.17, "share_of_its_oxygens_on_Hf": 0.57}}, "Si_O_Si_bridges": 43, "oxygens_on_one_Si": 10, "O_O_bonds": 0}, "structure_from_the_learned_potentials": {"cell_angstrom": [10.5, 10.5, 30.0], "elements": "O O O O O O O O O O Si O O Si O Si O Si Si Si O O Si O Si Si O O O O O O O O O Si Si Si Si O O O O Si Si Si Si O O O O O O Si O Si Si Si O Si Si O O O Si O O O O O O O Hf O O Hf O O O Hf Hf O Hf O Hf Hf Hf Hf O Hf O O Hf O O O Hf Hf Hf O O O O O O O O O O O O Hf Hf O Hf Hf O O O Hf O O Hf O O O O O Hf O O O O O O Hf O O Hf O O O O Hf P P O Nd P O P O O Nd O O O O O O O O O O P O O P O O", "tags": "00000010100110011001011100111000000101111111001101010010101110101011111111121122221111221121212211222221111222121122121111112121212212212211222211111111111111111111111111", "positions_angstrom": [[5.554, 1.892, 6.105], [6.562, 4.452, 5.597], [10.26, 9.547, 7.543], [0.335, 1.472, 8.661], [4.855, 10.169, 7.47], [3.696, 0.195, 5.129], [0.071, 6.167, 12.461], [0.95, 10.071, 5.216], [2.896, 3.441, 11.032], [6.982, 8.707, 7.571], [5.445, 3.518, 6.4], [1.252, 6.253, 14.605], [3.625, 1.369, 12.071], [2.313, 3.588, 6.033], [0.058, 5.784, 7.808], [3.51, 7.202, 9.481], [5.278, 2.487, 10.362], [0.138, 5.9, 6.194], [1.889, 1.726, 8.265], [4.375, 8.076, 12.259], [4.656, 7.613, 8.375], [2.029, 7.264, 8.805], [8.844, 8.568, 16.148], [7.584, 3.492, 9.642], [2.177, 0.62, 5.589], [10.296, 10.442, 8.871], [7.215, 3.193, 12.195], [10.165, 0.918, 12.315], [7.313, 0.962, 10.98], [8.821, 9.131, 5.512], [3.919, 3.954, 5.942], [5.776, 3.847, 7.989], [0.394, 7.495, 5.844], [2.238, 0.575, 7.198], [6.264, 9.827, 5.329], [3.304, 0.05, 12.895], [7.304, 8.705, 5.957], [3.752, 2.143, 10.693], [0.702, 6.368, 9.16], [10.052, 8.718, 12.237], [8.687, 10.437, 9.192], [6.628, 5.955, 9.892], [3.539, 8.071, 10.842], [2.559, 4.947, 10.876], [7.601, 5.665, 6.04], [6.919, 4.729, 8.793], [7.445, 10.075, 10.155], [4.61, 9.635, 12.576], [7.612, 5.646, 7.662], [3.721, 5.68, 10.022], [9.173, 5.46, 5.593], [0.689, 4.028, 13.561], [2.057, 3.175, 7.581], [10.387, 9.056, 6.0], [0.581, 9.917, 10.177], [5.102, 0.3, 5.986], [7.018, 7.045, 11.048], [5.566, 8.991, 8.335], [1.167, 5.119, 10.082], [0.393, 10.091, 11.819], [6.843, 2.537, 10.805], [7.103, 7.134, 5.502], [5.737, 7.257, 11.997], [1.957, 2.213, 5.167], [9.718, 7.271, 11.626], [1.336, 4.87, 5.683], [5.9, 9.798, 9.673], [8.301, 6.522, 11.86], [2.959, 1.48, 9.449], [10.139, 7.188, 10.05], [1.898, 9.896, 12.425], [6.56, 5.808, 16.462], [2.349, 4.435, 18.508], [4.524, 10.3, 19.905], [1.75, 5.142, 20.456], [1.48, 7.185, 23.338], [3.188, 0.725, 17.759], [1.926, 2.586, 19.077], [8.48, 5.82, 24.814], [10.231, 4.52, 24.443], [4.983, 1.936, 23.342], [4.983, 5.817, 24.811], [10.342, 5.829, 20.562], [2.404, 8.911, 16.296], [0.077, 6.261, 17.248], [2.938, 7.194, 15.364], [6.729, 9.769, 24.44], [6.733, 4.524, 24.441], [5.113, 2.06, 21.127], [3.536, 9.132, 17.848], [6.729, 8.296, 23.049], [1.364, 7.581, 21.23], [1.48, 1.934, 23.343], [6.381, 3.799, 19.894], [1.479, 8.625, 24.864], [8.478, 0.567, 24.818], [5.196, 6.187, 17.916], [8.294, 8.291, 19.448], [10.228, 9.771, 24.442], [3.231, 3.046, 23.057], [10.231, 3.046, 23.055], [8.477, 8.626, 24.861], [4.984, 3.376, 24.868], [4.486, 7.54, 16.69], [8.842, 4.538, 20.602], [0.191, 4.59, 18.609], [1.973, 9.808, 19.604], [4.977, 0.567, 24.813], [10.231, 8.296, 23.051], [3.23, 8.298, 23.051], [5.171, 6.714, 21.311], [8.48, 7.184, 23.336], [3.278, 6.544, 20.715], [3.796, 7.645, 19.14], [4.98, 7.185, 23.337], [3.232, 4.52, 24.444], [9.587, 9.676, 20.171], [1.481, 5.816, 24.812], [0.58, 1.022, 15.819], [6.978, 5.561, 20.798], [7.804, 1.974, 20.886], [9.982, 7.078, 19.011], [0.668, 9.673, 21.159], [7.74, 5.074, 14.299], [8.481, 3.377, 24.868], [8.096, 8.634, 17.564], [10.228, 5.768, 22.856], [8.833, 2.078, 15.447], [8.481, 1.934, 23.343], [2.067, 6.091, 17.263], [1.48, 3.374, 24.871], [3.223, 0.518, 22.857], [4.023, 5.173, 19.435], [3.23, 5.769, 22.857], [10.226, 0.518, 22.858], [2.879, 1.053, 19.888], [4.98, 8.625, 24.864], [6.728, 0.519, 22.857], [2.551, 1.329, 15.971], [6.795, 6.66, 19.138], [1.477, 0.566, 24.816], [6.732, 5.769, 22.854], [6.733, 3.047, 23.054], [3.229, 9.772, 24.442], [5.831, 10.39, 19.118], [1.107, 5.442, 13.315], [3.621, 7.571, 13.594], [9.939, 2.49, 19.512], [7.781, 5.897, 15.52], [2.394, 5.52, 12.416], [3.648, 3.951, 15.902], [1.277, 1.234, 21.153], [5.538, 9.858, 17.735], [9.103, 2.842, 13.259], [8.993, 5.458, 16.408], [9.449, 1.141, 17.701], [6.234, 1.441, 19.014], [6.893, 9.673, 19.903], [8.011, 7.477, 15.212], [4.135, 2.638, 15.329], [3.196, 0.341, 14.469], [8.979, 10.124, 15.636], [3.661, 5.171, 15.034], [7.68, 8.539, 10.693], [6.416, 2.34, 20.355], [8.484, 7.036, 21.181], [10.316, 7.985, 16.352], [9.572, 0.995, 16.175], [4.318, 4.332, 17.267], [2.223, 3.469, 16.46]]}, "structure_after_r2SCAN": {"cell_angstrom": [10.5, 10.5, 30.0], "elements": "O O O O O O O O O O Si O O Si O Si O Si Si Si O O Si O Si Si O O O O O O O O O Si Si Si Si O O O O Si Si Si Si O O O O O O Si O Si Si Si O Si Si O O O Si O O O O O O O Hf O O Hf O O O Hf Hf O Hf O Hf Hf Hf Hf O Hf O O Hf O O O Hf Hf Hf O O O O O O O O O O O O Hf Hf O Hf Hf O O O Hf O O Hf O O O O O Hf O O O O O O Hf O O Hf O O O O Hf P P O Nd P O P O O Nd O O O O O O O O O O P O O P O O", "tags": "00000010100110011001011100111000000101111111001101010010101110101011111111121122221111221121212211222221111222121122121111112121212212212211222211111111111111111111111111", "positions_angstrom": [[5.554, 1.892, 6.105], [6.562, 4.452, 5.597], [10.26, 9.547, 7.543], [0.335, 1.472, 8.661], [4.855, 10.169, 7.47], [3.696, 0.195, 5.129], [0.288, 6.498, 12.912], [0.95, 10.071, 5.216], [3.0, 3.346, 11.22], [6.982, 8.707, 7.571], [5.445, 3.518, 6.4], [1.758, 5.751, 14.757], [3.683, 1.152, 12.02], [2.313, 3.588, 6.033], [0.058, 5.784, 7.808], [3.592, 7.061, 9.479], [5.335, 2.442, 10.43], [0.138, 5.9, 6.194], [1.889, 1.726, 8.265], [4.565, 7.865, 12.271], [4.656, 7.613, 8.375], [2.107, 7.134, 8.826], [9.478, 8.147, 16.335], [7.587, 3.474, 9.634], [2.177, 0.62, 5.589], [10.296, 10.442, 8.871], [7.37, 3.121, 12.214], [10.384, 0.919, 12.263], [7.346, 0.904, 11.012], [8.821, 9.131, 5.512], [3.919, 3.954, 5.942], [5.776, 3.847, 7.989], [0.394, 7.495, 5.844], [2.238, 0.575, 7.198], [6.264, 9.827, 5.329], [3.366, -0.179, 12.818], [7.304, 8.705, 5.957], [3.81, 2.06, 10.722], [0.786, 6.237, 9.172], [10.01, 8.786, 12.202], [8.699, 10.436, 9.201], [6.705, 5.933, 9.913], [3.691, 7.839, 10.889], [2.631, 4.809, 10.838], [7.601, 5.665, 6.04], [6.919, 4.729, 8.793], [7.471, 10.031, 10.163], [4.696, 9.428, 12.589], [7.612, 5.646, 7.662], [3.793, 5.508, 9.947], [9.173, 5.46, 5.593], [0.656, 4.016, 13.3], [2.057, 3.175, 7.581], [10.387, 9.056, 6.0], [0.632, 9.874, 10.124], [5.102, 0.3, 5.986], [7.204, 6.983, 11.051], [5.566, 8.991, 8.335], [1.248, 4.915, 10.009], [0.483, 10.04, 11.76], [6.92, 2.502, 10.832], [7.103, 7.134, 5.502], [5.97, 7.141, 12.059], [1.957, 2.213, 5.167], [9.893, 7.251, 11.755], [1.336, 4.87, 5.683], [5.921, 9.758, 9.691], [8.492, 6.46, 11.875], [2.978, 1.519, 9.445], [10.374, 7.057, 10.215], [1.972, 9.673, 12.336], [7.282, 5.268, 16.557], [3.073, 3.862, 18.512], [5.207, 9.786, 20.016], [2.583, 4.487, 20.5], [2.414, 6.426, 23.455], [3.882, 0.032, 17.721], [2.593, 1.968, 18.996], [9.413, 5.06, 24.931], [11.164, 3.761, 24.56], [5.916, 1.176, 23.458], [5.916, 5.057, 24.927], [11.19, 5.215, 20.589], [3.064, 8.253, 16.354], [0.797, 5.794, 17.27], [3.59, 6.581, 15.377], [7.662, 9.009, 24.557], [7.666, 3.764, 24.558], [6.113, 1.375, 21.31], [4.217, 8.442, 17.882], [7.662, 7.537, 23.165], [2.265, 6.9, 21.326], [2.413, 1.175, 23.459], [7.306, 3.08, 19.974], [2.412, 7.866, 24.98], [9.412, -0.192, 24.935], [5.945, 5.601, 18.009], [9.019, 7.649, 19.62], [11.162, 9.011, 24.558], [4.165, 2.286, 23.174], [11.164, 2.287, 23.172], [9.411, 7.866, 24.977], [5.917, 2.617, 24.984], [5.158, 6.893, 16.736], [9.745, 3.861, 20.688], [0.951, 4.077, 18.654], [2.664, 9.098, 19.559], [5.91, -0.193, 24.93], [11.164, 7.536, 23.168], [4.164, 7.538, 23.168], [6.058, 5.943, 21.414], [9.413, 6.425, 23.453], [4.161, 5.839, 20.803], [4.669, 7.004, 19.254], [5.913, 6.425, 23.453], [4.165, 3.761, 24.56], [10.338, 8.97, 20.399], [2.414, 5.056, 24.928], [1.1, 0.605, 16.219], [7.843, 4.85, 20.891], [8.756, 1.268, 20.949], [10.742, 6.515, 19.096], [1.489, 8.97, 21.25], [8.389, 4.743, 14.339], [9.415, 2.618, 24.985], [8.788, 8.148, 17.782], [11.161, 5.008, 22.972], [9.439, 1.638, 15.389], [9.414, 1.174, 23.46], [2.78, 5.56, 17.343], [2.413, 2.614, 24.988], [4.156, -0.241, 22.974], [4.825, 4.498, 19.465], [4.164, 5.01, 22.974], [11.159, -0.242, 22.975], [3.52, 0.376, 19.768], [5.913, 7.865, 24.981], [7.661, -0.241, 22.974], [3.07, 0.863, 16.084], [7.613, 5.972, 19.251], [2.411, -0.194, 24.932], [7.665, 5.009, 22.97], [7.666, 2.288, 23.171], [4.162, 9.012, 24.558], [6.541, 9.718, 19.265], [1.254, 5.378, 13.34], [3.943, 7.233, 13.62], [10.678, 1.976, 19.534], [8.471, 5.483, 15.609], [2.43, 5.523, 12.318], [4.305, 3.397, 15.873], [2.116, 0.526, 21.202], [6.236, 9.184, 17.887], [9.26, 2.644, 13.268], [9.702, 5.005, 16.436], [9.75, 0.874, 17.797], [7.086, 0.718, 19.145], [7.508, 8.922, 20.105], [8.63, 7.069, 15.393], [4.774, 2.044, 15.397], [3.247, 0.039, 14.409], [9.526, 9.707, 15.837], [4.3, 4.58, 14.956], [7.751, 8.486, 10.651], [7.345, 1.625, 20.462], [9.346, 6.32, 21.3], [10.952, 7.555, 16.498], [10.051, 0.628, 16.308], [4.969, 3.819, 17.227], [2.849, 2.986, 16.431]]}, "notes_on_the_results": {"known_limit": "Where our DFT code holds a lanthanide's 4f shell in the core, it uses pslibrary's PAW files with an added f projector. That projector was set by agreement with VASP, so a repeat in VASP isn't wholly independent. "}, "run_times": ["melt and quench of 2 cells with the learned potential PET-MAD, 64 runs (170 atoms): 2,519 to 5,143 s each on 4 vCPUs (AMD EPYC, Intel Xeon).", "r²SCAN relaxation in our DFT code, 127 runs (170 atoms): 147 to 1,183 s each on 16 vCPUs (AMD EPYC, Intel Xeon).", "HSE06 single point in our DFT code, 4 runs (170 atoms): 701 to 963 s each on 16 vCPUs (Intel Xeon).", "r²SCAN relaxation in our DFT code (170 atoms): 905 s on 16 vCPUs (Intel Xeon)."]}